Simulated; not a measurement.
{"formula": "Tb2O2Te", "space_group": "I4/mmm", "property": "orbital make-up of the electronic states", "method": {"name": "r²SCAN, with Löwdin's projections of the states", "program": "our DFT code", "known_error": "In our tests on 61 crystals, our DFT code and VASP agreed within 0.05 eV on a centre and 1 point on a share nine times in ten, but another choice of orbitals often changes a share by 10 to 60% of itself, and typically moves a centre by 0.1 eV, or by 0.3 for an early metal's d and 0.7 for a metal's p."}, "notes": ["Our DFT code projects the states on free atoms' orbitals, made orthogonal by Löwdin's method, and our own script averages over energy, so counts and shares are approximate.", "A shell's centre is the mean energy of the middle 80% of its filled states, over all its element's atoms, and its marks are the means around their 10% and 90% points. Its count includes its share of the bonds, so a formally empty shell has one too.", "What a shell has below the lowest energy that is counted, as in the 2s bands of N, O and F, is left out, so its count can be short.", "Energies are from the valence-band top, and states are counted down to −12 eV, or −17 for Te 5s. A shell may have gaps between its marks, so its centre is a mean and needn't be a level. Weight in a distant band can pull a mark far out, and the centre too.", "The shares of the highest filled and the lowest empty state are means over any states that are degenerate with them. Those within 0.3 eV can differ, since a flatter band nearby can outweigh that state.", "The rest of the states lies in shells that aren't named, such as most elements' outer s, or in no orbital, as between the atoms. Most metals' empty p shells aren't projected on, so their neighbours' counts and shares take in part of that weight.", "The d shell of Tb is wide enough to take in part of the neighbours' states, so its weight in the filled states can be too high.", "These states are calculated without spin–orbit coupling, which would split Te 5p.", "The remaining notes are on the crystal's structure and ground state.", "Tb is calculated as trivalent, with its 4f electrons held in the core, so their moment and levels are left out. Its PAW file is pslibrary's, regenerated with an added f projector that was set by agreement with VASP.", "The gap in r²SCAN is typically 20 to 30% too narrow, by our tests.", "The ground state's values with spin–orbit coupling are our DFT code's without it, plus the changes that VASP finds in r²SCAN, since our DFT code can't add it with our PAW files that hold 4f electrons in the core."], "structure": {"cell": {"a": 3.932, "c": 12.508}, "sites": [["Tb", "4e", 0, 0, 0.3377], ["O", "4d", 0, 0.5, 0.25], ["Te", "2a", 0, 0, 0]], "relaxed_in": "r²SCAN", "starting_structure": "a measured one from the Crystallography Open Database"}, "values": {"filled_shells": {"Tb 5d": {"electrons_per_atom": 1.4, "centre_eV": -4.08, "lower_mark_eV": -6.7, "upper_mark_eV": -1.7}, "O 2p": {"electrons_per_atom": 4.9, "centre_eV": -4.05, "lower_mark_eV": -5.1, "upper_mark_eV": -2.7}, "Te 5s": {"electrons_per_atom": 1.7, "centre_eV": -10.53, "lower_mark_eV": -10.9, "upper_mark_eV": -9.1}, "Te 5p": {"electrons_per_atom": 4.7, "centre_eV": -1.98, "lower_mark_eV": -3.8, "upper_mark_eV": -0.6}}, "shares_within_0.3_eV_of_the_valence_band_top_percent": {"Te 5p": 83, "Tb 5d": 12, "O 2p": 4, "the rest": 1}, "shares_within_0.3_eV_of_the_conduction_band_bottom_percent": {"Tb 5d": 64, "O 2p": 4, "Te 5p": 1, "the rest": 32}, "shares_of_the_highest_filled_state_percent": {"Te 5p": 84, "Tb 5d": 10, "O 2p": 5, "the rest": 1}, "shares_of_the_lowest_empty_state_percent": {"Tb 5d": 59, "O 2p": 5, "the rest": 36}}, "ground_state": {"method": "r²SCAN", "program": "our DFT code", "energy_above_hull_meV_per_atom": 0, "magnetic_order_without_4f_moments": "none"}, "run_times": {"this_property": ["Our DFT code, r²SCAN single point with density of states (5 atoms, 7×7×7 k-mesh, 15×15×15 k-mesh for the density of states): 20 s on 4 vCPUs (AMD EPYC)."]}}